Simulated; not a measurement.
{"formula": "Y6Ag5Sb", "space_group": "Immm", "property": "optical response and colour of a metal", "method": {"name": "r²SCAN", "program": "dft", "known_error": "In our tests on 21 metals, its reflectance near 633 nm missed the measured one by 4 percentage points in the median, but by 19 to 28 in copper, TiN and AuAl₂, and in an earlier test by 38 in VN."}, "notes": ["The spectrum is that of independent particles, without local fields or spin–orbit coupling. The free electrons' damping isn't calculated, but taken as 0.1 eV. The transitions between bands are smeared by 0.1 eV, and their lifetimes, which would smooth peaks and dips, are left out.", "A reflectance is a flat surface's at normal incidence, and the colour is that of its mirror reflection in daylight. They and ε are means over polarisations. The film is free-standing and has that mean ε, and the sunlight is AM1.5G. The sphere is far smaller than the wavelength, and a value for a range is a mean over photon energy. The dip is the lowest clear local minimum from 390 to 750 nm, and its place is only rough.", "r²SCAN puts the filled d bands of Ag too high, so any transitions from them begin too low, in a true metal by some tenths of an eV.", "The lowest plasmon is taken as the first energy at which ε₁ rises through zero with an ε₂ under 2, or under 5 if that zero is sharp. The strongest peak of energy loss can lie far higher. Over 8 eV ε₁ often grazes zero, so the plasmon can be many eV wide, and another zero could have counted. Its energy hasn't been tested against measurement."], "structure": {"cell": {"a": 5.134, "b": 7.285, "c": 15.657}, "sites": [["Y", "4g", 0, 0.2452, 0], ["Y", "8l", 0, 0.2518, 0.3314], ["Ag", "2b", 0, 0.5, 0.5], ["Ag", "4i", 0, 0, 0.1662], ["Ag", "4j", 0.5, 0, 0.3229], ["Sb", "2c", 0.5, 0.5, 0]], "relaxed_in": "r²SCAN", "starting_structure": "a calculated one from the Alexandria database"}, "values": {"unscreened_plasma_energy_of_free_electrons_eV": 2.64, "least_unscreened_plasma_energy_over_polarisations_eV": 2.42, "polarisation_of_plasmon_and_onset": "along c", "lowest_plasmon_eV": 11.78, "interband_onset_eV": null, "reflectance_percent": {"450 nm": 38, "550 nm": 42, "633 nm": 50, "650 nm": 51}, "permittivity_at_633_nm": {"ε1": -2.4, "ε2": 12}, "dip_in_reflectance": {"wavelength_nm": 430, "reflectance_percent": 38}, "interband_ε2": {"0.5 eV": 73, "0.75 eV": 37, "1 eV": 26, "1.25 eV": 17, "1.5 eV": 16, "2 eV": 12, "3 eV": 9.2, "5 eV": 5.3}, "plasmonic_quality_−ε1/ε2_at_633_nm": 0.2, "colour_CIELAB": {"L*": 72, "a*": 3, "b*": 7, "C*": 7}, "sunlight_absorbed_by_an_opaque_piece_percent": 46, "daylight_through_a_10_nm_film_percent": 40, "width_of_hyperbolic_range_eV": 0.0, "absorption_of_a_small_sphere_in_water_um2_per_um3": {"400 to 700 nm": 23, "700 to 1350 nm": 8.0}, "mean_interband_ε2_from_800_to_2500_nm": 30}, "ground_state": {"method": "r²SCAN", "program": "dft", "energy_above_hull_meV_per_atom": 51, "magnetic_order": "none"}, "notes_on_the_results": {"notes": ["The free electrons' plasma energy is 2.64 eV (2.7 along a, 2.4 along b and 2.8 along c). The plasmon is given for light polarised along c, where the crystal conducts best. That polarisation's ε₁ first rises through zero at 2.64 eV, but with an ε₂ of 7.9 that is too damped to count as a plasmon. The lowest zero that is sharp, or has little loss, is the plasmon at 11.78 eV.", "Up to 8 eV, the mean ε₂ of the transitions between bands has a local peak of 6.7 at 5.5 eV. For light polarised along c, the ε₂ of the transitions between bands is already over 1 at 0.3 eV, the lowest energy that is looked at, so no onset is given. A clear window, in which it stays under 1 just above the plasmon, is looked for only where the plasmon lies under 5 eV.", "Between 0.5 and 5 eV, a small sphere of it in water absorbs with its most prominent peak at 4.56 eV, where its cross-section for each volume is 69 μm² per μm³ and ε is −0.76 + 5.3i. The sphere's plasmon needs ε₁ near −3.5 and a small ε₂.", "From 3.47 eV to 4.05 eV, ε₁ is negative for one polarisation and positive for another, and that is the widest of several such stretches. But to count as hyperbolic it has to be larger in size than ε₂ in both, and no such range is 0.05 eV wide. Within that stretch it comes nearest at 3.72 eV, where ε is 1.3 + 8.6i along a, −1.7 + 9.6i along b and 0.17 + 9.4i along c."]}, "run_times": {"this_property": ["r²SCAN single point with independent-particle optics (12 atoms, 192 k-points, 96-point k-mesh for the optics, 201 bands, k·p interpolation between the k-points): 2.1 min on 4 vCPUs (AMD EPYC)."]}}